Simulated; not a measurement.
{"formula": "Co4InAs3", "space_group": "Imm2", "property": "a calculation that gave no result", "of": {"calculation": "magnetocrystalline anisotropy", "settings": {"functional": "r2SCAN", "self-consistent": false}}, "method": {"name": "magnetocrystalline anisotropy, for the crystal as relaxed in r²SCAN", "program": "dft"}, "notes": ["The remaining notes are on the crystal's structure and ground state.", "r²SCAN puts the magnetic metals Cr, Fe and Co too low in energy beside many of their compounds, so one that has been made can seem unstable, most of all where that element is among its competing phases.", "r²SCAN can give a metal moments that are too large, or that the real one lacks, and can choose the wrong order."], "structure": {"cell": {"a": 3.466, "b": 10.774, "c": 6.009}, "sites": [["Co", "4d", 0, 0.1282, 0], ["Co", "4d", 0, 0.3565, 0.1047], ["In", "2a", 0, 0, 0.387], ["As", "2b", 0, 0.5, 0.3787], ["As", "4d", 0, 0.2823, 0.727]], "relaxed_in": "r²SCAN", "starting_structure": "a calculated one, made by putting other elements into a structure from the Materials Project or the Crystallography Open Database and relaxing it with the learned potential PET-OMat"}, "ground_state": {"method": "r²SCAN", "program": "dft", "energy_above_hull_meV_per_atom": 74, "magnetic_order": "antiferromagnetic"}, "notes_on_the_results": {"notes": ["The anisotropy is not settled, since the spins' response to spin–orbit coupling comes out unstable. An unstable response may be the method's fault, or the calculated collinear order may be no minimum."]}, "run_times": {"this_calculation": ["r²SCAN single point with force-theorem magnetic anisotropy, stopped by an error, 3 runs (16 atoms, 162 k-points, spin-polarised): 2.0 to 5.9 min each on 16 vCPUs (AMD EPYC), summing to 10 min."]}}